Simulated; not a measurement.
{"formula": "KGdP2O7", "space_group": "C2", "property": "effective masses", "method": {"name": "r²SCAN without spin–orbit coupling or phonons, as the bare bands' conductivity masses, averaged over each edge's carriers at 300 K", "program": "The DFT code and BoltzTraP2 26.3.1"}, "notes": ["A carrier's mass is the harmonic mean over directions.", "The distance to the next band is the least at one k-point, among the states within 0.1 eV of the edge.", "A density-of-states mass is that of one band with both spins which would hold as many carriers.", "Spin–orbit coupling on its heavy atoms can change the masses markedly.", "The moments are held in their order, which a real crystal may have lost at 300 K. Another order, even of nearly the same energy, can halve or double a heavy mass.", "Values are capped at 50 mₑ. A heavier mass is only rough, and the interpolation's noise can make it far too light.", "Coordinates of k are in the reciprocal axes of the conventional cell.", "The remaining notes are on the crystal's structure and ground state.", "The gap in r²SCAN is typically 20 to 30% too narrow, by our tests.", "r²SCAN can choose the wrong magnetic order, or give one to a crystal that really has none."], "caution": "Some of these results are doubtful; see the notes after them.", "structure": {"cell": {"a": 7.161, "b": 9.16, "c": 4.803, "beta": 99.1}, "sites": [["K", "2a", 0, 0, 0], ["Gd", "2a", 0, 0.6059, 0], ["P", "4c", 0.1981, 0.2814, 0.43], ["O", "2b", 0, 0.2145, 0.5], ["O", "4c", 0.1567, 0.4285, 0.2867], ["O", "4c", 0.1685, 0.7867, 0.2924], ["O", "4c", 0.2368, 0.6681, 0.7654]], "relaxed_in": "r²SCAN", "starting_structure": "a calculated one from the Alexandria database"}, "values": {"electron_mass_mₑ": "over 50", "electron_masses_by_direction_mₑ": {"along c": "over 50", "normal to the bc plane": "over 50", "along b": "over 50"}, "electron_density_of_states_mass_mₑ": 37, "effective_density_of_conduction_states_at_300_K_per_cm3": 5.6e+21, "conduction_bottom_at": "zone-boundary point k = (0, 1, 0.5)", "distance_to_the_next_conduction_band_of_its_spin_eV": 0.04, "distance_to_the_conduction_bottom_of_the_other_spin_eV": 1.24, "hole_mass_mₑ": 8.3, "hole_masses_by_direction_mₑ": {"at 24° from [101]": 6.3, "along [10−1]": 8.0, "along b": 13}, "hole_density_of_states_mass_mₑ": 7.1, "effective_density_of_valence_states_at_300_K_per_cm3": 4.8e+20, "valence_top_at": "near k = (0.17, 0, 0.38)", "distance_to_the_next_valence_band_of_its_spin_eV": 0.06, "distance_to_the_valence_top_of_the_other_spin_eV": 0.08}, "ground_state": {"method": "r²SCAN", "program": "dft", "energy_above_hull_meV_per_atom": 47, "magnetic_order": "ferromagnetic", "kind_of_order_is_decided_in_this_method": false}, "notes_on_the_results": {"notes": ["Electrons, whose edge lies at the zone-boundary point k = (0, 1, 0.5): 350 mₑ along c, 2500 normal to the bc plane and 2600 along b, with a harmonic mean of 820. Their density-of-states mass, that of one band with both spins which would hold as many carriers as all their valleys do, is 36.7 mₑ. At the edge's own wavevector, the next band of its spin lies 0.06 eV higher. Among the states within 0.1 eV of the edge, that vertical distance falls to about 0.04 eV. The other spin's edge lies about 1.24 eV higher.", "HSE06 puts the conduction bottom at Γ, so the electrons' masses may differ from these.", "The conduction bottom is probably gadolinium's empty 4f level, as it chiefly was in 161 of the 162 similar crystals with such heavy electrons whose edges we analysed. The electrons' masses then depend strongly on where that level falls, and in one repeat a second code's was nearly three times as heavy.", "The remaining notes are on the crystal's structure and ground state.", "The magnetic order is undecided, since the lowest states are too close to rank with confidence."], "on_the_method": {"known_error": "We have no test on magnets or on bands as narrow as its electrons' and holes', whose masses depend strongly on the functional, and whose real carriers often hop as small polarons."}}, "run_times": {"this_property": ["r²SCAN single point with band energies, 5 runs (11 atoms, 256 k-points, spin-polarised): from 26 s (bands at 2 k-points) to 78 s (bands at 320 k-points) on 16 vCPUs (Intel Xeon), summing to 4.6 min.", "BoltzTraP2, band interpolation and Boltzmann transport (11 atoms, 13 bands, 355 irreducible k-points): 8 s on 4 vCPUs (Intel Xeon).", "Together these used 74 vCPU-minutes."]}}